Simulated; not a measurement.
{"formula": "Pb4MgTi2WO12", "space_group": "I4/mmm", "property": "band gap", "method": {"name": "HSE06, without phonons or spin–orbit coupling, but for the values that name the coupling", "program": "dft", "known_error": "In our tests on 25 oxides of early transition metals to which it gave 2 to 4 eV, HSE06 missed the measured gap, mostly an edge of absorption, by 0.4 eV on average, and was usually too wide."}, "notes": ["Whether the gap is direct is left open, since the calculated cell is nearly 2 copies of a smaller one, whose bands it folds together.", "The change that spin–orbit coupling makes to the gap is from HSE06 made self-consistent with it."], "structure": {"cell": {"a": 5.598, "c": 15.931}, "sites": [["Pb", "8g", 0, 0.5, 0.1271], ["Mg", "2a", 0, 0, 0], ["Ti", "4e", 0, 0, 0.2433], ["W", "2b", 0, 0, 0.5], ["O", "4e", 0, 0, 0.1294], ["O", "4e", 0, 0, 0.3776], ["O", "8f", 0.25, 0.25, 0.25], ["O", "8h", 0.2595, 0.2595, 0]], "relaxed_in": "r²SCAN", "starting_structure": "a calculated one from the Materials Project"}, "values": {"band_gap_eV": 3.08, "gap_type": null, "least_direct_gap_eV": null, "band_gap_with_spin_orbit_eV": 3.05}, "ground_state": {"method": "r²SCAN", "program": "dft", "energy_above_hull_meV_per_atom": 26, "band_gap_eV": 2.21, "band_gap_with_spin_orbit_eV": 2.18, "magnetic_order": "none"}, "run_times": {"this_property": ["HSE06 single point with band energies, 2 runs (20 atoms, bands at 1 k-point): 23 s (3×3×3 k-mesh) and 25 s (32 k-points) on 16 vCPUs.", "HSE06+SOC single point with band energies (20 atoms, 3×3×3 k-mesh, bands at 1 k-point): 88 s on 32 vCPUs (Intel Xeon).", "Together these used 60 vCPU-minutes."]}}